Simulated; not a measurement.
{"formula": "V5B6", "space_group": "Cmmm", "property": "electron–phonon coupling and superconductivity", "method": {"name": "Harmonic phonons and their coupling to the electrons by linear response in r²SCAN, without spin–orbit coupling, and then the isotropic Eliashberg equations, with an assumed μ* of 0.13, the conventional value (arXiv:cond-mat/9604124), which we take at the phonons' root mean square energy", "program": "dft", "known_error": "In our tests on 39 superconductors it gave 0.3 to 5.5 times the measured transition temperature, and typically 1.3 times, on 20 its λ was typically 1.5 times the value inferred from experiment, and a few metals that hardly superconduct, or don't, got transitions of up to 12 K."}, "notes": ["The mesh of phonons stands for a supercell 12 Å wide. The electrons' smearing of 0.4 eV, with which the phonons were calculated, can hide a weak charge-density wave. For the sums over the Fermi surface, the phonons and their coupling were interpolated onto a much denser mesh.", "A transition temperature of zero means that none was found down to 0.1 K."], "caution": "Some of these results are doubtful; see the notes after them.", "structure": {"cell": {"a": 2.965, "b": 21.134, "c": 3.03}, "sites": [["V", "2a", 0, 0, 0], ["V", "4i", 0, 0.3834, 0], ["V", "4j", 0, 0.1943, 0.5], ["B", "4i", 0, 0.274, 0], ["B", "4j", 0, 0.085, 0.5], ["B", "4j", 0, 0.4592, 0.5]], "relaxed_in": "r²SCAN", "starting_structure": "a calculated one from the Materials Project"}, "values": {"electron_phonon_coupling_lambda": 0.24, "lambda_by_the_element_that_moves": {"V": 0.18, "B": 0.07}, "three_lowest_branches_share_of_lambda_percent": 14, "most_strongly_coupled_share_of_the_zone_that_gives_half_of_lambda_percent": 37, "superconducting_temperature_K": 0.0, "superconducting_temperature_at_other_mu_star_K": {"0.10": 0, "0.16": 0}, "superconducting_temperature_anisotropic_K": 0.0, "sommerfeld_coefficient_with_phonon_enhancement_mJ_per_K2_per_mol_of_formula_units": 11, "states_of_both_spins_at_fermi_level_per_eV_per_atom": 0.34, "plasma_energy_eV": 4.2, "root_mean_square_fermi_speed_1e6_m_per_s": 0.42, "coupling_weighted_logarithmic_mean_phonon_energy_meV": 43, "coupling_weighted_root_mean_square_phonon_energy_meV": 51, "lambda_times_mean_square_phonon_energy_meV2": 630, "phonon_energy_below_which_half_of_lambda_lies_meV": 39, "highest_phonon_energy_meV": 120}, "ground_state": {"method": "r²SCAN", "program": "dft", "energy_above_hull_meV_per_atom": 4, "magnetic_order": "none"}, "notes_on_the_results": {"notes": ["With an eighth of the points on the mesh for the Fermi surface, λ comes out within 1%. The full mesh's density of states is within 3% of the converged one. The phonons' own mesh wasn't refined. At q = (0, 1, 0), q = (0, 1, 0.5), q = (0.5, 0.5, 0) and q = (0.5, 0.5, 0.5) in the reciprocal axes of the cell that is given, where a distortion would double the primitive cell, the phonons are merely interpolated, so an instability there could be missed."]}, "run_times": {"this_property": ["r²SCAN single point, 2 runs (11 atoms): 5 s (120 k-points) and 13 s (1,040 k-points) on 4 vCPUs.", "r²SCAN relaxation (11 atoms, 560 k-points, 4 steps): 22 s on 4 vCPUs (Intel Xeon 6975P-C).", "r²SCAN DFPT electron–phonon coupling with its ground state, Boltzmann resistivity and Eliashberg equations (11 atoms, 540 k-points, 20-point q-mesh, 10,240-point fine k- and q-mesh): 31 min on 60 vCPUs (AMD EPYC).", "Together these used 31 vCPU-hours."]}}